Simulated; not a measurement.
{"formula": "Ba3CaRuO6", "space_group": "R-3c", "property": "surface energy and band edges", "of": {"face": "(1 1 -2 0)", "termination": "2 Ba, with 2 O at 0.22 Å beneath it as cut"}, "method": {"name": "r²SCAN on a slab, with HSE06 for the band edges that are marked so", "program": "dft", "known_error": "Magnets with a gap are untested, and on ten faces of other crystals ionisation energies were on average 0.8 eV too low in r²SCAN and 0.4 eV off in HSE06, and up to 1.7 and 1.1 too low."}, "notes": ["The slab was started in the crystal's magnetic order, and no other was tried at the face.", "The moments are sizes, for each element's outermost atoms, however deep those lie. Each is within a sphere whose radius is about 0.4 of its atom's shortest bond, so a change in that bond at the face changes the value by that alone.", "The cut breaks 23.2 Ba–O (2.69 to 2.92 Å) bonds per nm², for the two new faces together.", "The slab's atoms weren't shaken in DFT, so any distortion that orders the orbitals at the face may have been missed. In our tests with a U on six faces whose ions have a choice of orbitals, shaking lowered two surface energies, by 12 and 23%.", "The slab is bare and stoichiometric. A learned potential (PET-OMat) chose its cut and starting positions, from which r²SCAN relaxed it, with its middle held. A reconstruction may have been missed.", "The remaining notes are on the crystal's structure and ground state.", "r²SCAN can choose the wrong magnetic order, or give one to a crystal that really has none."], "caution": "Some of these results are doubtful; see the notes after them.", "values": {"surface_energy_J_per_m2": 0.79, "ionisation_energy_eV": 1.64, "electron_affinity_eV": 1.22, "ionisation_energy_hse06_eV": 2.54, "electron_affinity_hse06_eV": 0.7, "gap_at_face_eV": 0.42, "tensile_surface_stress_averaged_over_directions_N_per_m": 0.8, "outer_atoms_move_out_from_slab_middle_A": {"Ba": -0.19}, "moment_within_spheres_of_topmost_atoms_μB": {"Ru": 1.06}, "their_moment_within_spheres_in_the_crystal_μB": {"Ru": 1.17}}, "structure": {"cell": {"a": 10.308, "c": 11.613}, "sites": [["Ba", "18e", 0.361, 0, 0.25], ["Ca", "6a", 0, 0, 0.25], ["Ru", "6b", 0, 0, 0], ["O", "36f", 0.0198, 0.1686, 0.3956]], "relaxed_in": "r²SCAN", "starting_structure": "a guess, made by putting other elements into another crystal's structure, and relaxing or resizing it with learned potentials", "slab": {"atoms": 88, "thickness_A": 20.6, "surface_cell": {"a": 7.1, "b": 9.76, "gamma": 94.5}}}, "ground_state": {"method": "r²SCAN", "program": "dft", "energy_above_hull_meV_per_atom": 0, "magnetic_order": "antiferromagnetic"}, "notes_on_the_results": {"notes": ["The ionisation energy lies outside the usual range, so it may be wrong.", "The remaining notes are on the crystal's structure and ground state.", "Without a U, the gap in r²SCAN of a compound with moments on an open d shell can be several times too narrow.", "The ground state leaves out spin–orbit coupling, which is strong on Ru, and can change or remove the moments, and with them the order and any gap."]}, "run_times": {"this_property": ["The learned potential PET-OMat, first guess at the structure, which DFT may not use (22 atoms): 16 s on 4 vCPUs (AMD EPYC).", "The learned potential PET-OMat, screening and relaxations of candidate slabs, 4 runs: from 82 s (at most 96 atoms, 1 face) to 4.1 min (at most 96 atoms, 10 faces) on 16 vCPUs (AMD EPYC), summing to 10 min.", "r²SCAN relaxation in a fixed cell, 9 runs (spin-polarised, cell with vacuum): from 2.4 min (44 atoms, 16 k-points, 7 steps) to 16 min (110 atoms, 12 k-points, 7 steps) on 16 vCPUs (AMD EPYC), summing to 58 min.", "r²SCAN single point, 18 runs (spin-polarised): from 19 s (22 atoms, 84 k-points) to 18 min (110 atoms, 48 k-points, cell with vacuum) on 16 vCPUs (AMD EPYC), summing to 63 min.", "r²SCAN single point with band energies, 5 runs (spin-polarised): from 9 s (22 atoms, 54 k-points, bands at 1 k-point) to 25 min (110 atoms, 48 k-points, bands at 17 k-points, cell with vacuum) on 16 vCPUs (AMD EPYC), summing to 45 min.", "r²SCAN single point with band energies (22 atoms, 3×3×3 k-mesh, bands at 1 k-point, spin-polarised): 15 s on 4 vCPUs (AMD EPYC).", "HSE06 single point with band energies (22 atoms, 3×3×3 k-mesh, bands at 2 k-points, spin-polarised): 80 s on 16 vCPUs (AMD EPYC).", "HSE06 single point, 3 runs (spin-polarised, cell with vacuum): from 6.3 min (44 atoms, 9 k-points) to 13 min (66 atoms, 6 k-points) on 16 vCPUs (AMD EPYC), summing to 27 min.", "HSE06 single point, unfinished (66 atoms, 6 k-points, spin-polarised, cell with vacuum): 5.0 h on 32 vCPUs (Intel Xeon).", "Together these used 214 vCPU-hours.", "These runs were for 4 cuts of its faces together."]}}